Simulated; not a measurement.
{"material": "amorphous Zr₅₀Si₃₁Ti₁₉", "nominal_atomic_percent": {"Si": 31.0, "Ti": 19.0, "Zr": 50.0}, "how_its_cells_were_made": "The learned potential PET-MAD-S 1.6 cooled 6 melts of about 100 atoms (starting temperature 2400 to 2700 K) at 26 to 29 K/ps, with its pressure corrected to DFT's, to 45% of their starting temperature, and then to 300 K in a few ps. VASP, in r²SCAN at one k-point, without spin, then relaxed each glass's atoms and volume at 0 K. So fast a quench leaves more disorder than a real glass has, and the composition may really crystallise or unmix.", "cell": "Number 4 of 6. One cell's values scatter about the glass's.", "atoms_in_the_cell": {"Si": 31, "Ti": 19, "Zr": 50}, "structure": {"method": "A learned potential's quench, relaxed in r²SCAN by VASP.", "cubic_cell_side_angstrom": 12.397, "positions_angstrom": {"Si": [[4.46, 7.16, 1.02], [0.97, 7.51, 11.03], [2.77, 9.22, 4.05], [7.41, 0.15, 9.22], [5.75, 4.62, 4.04], [5.59, 5.03, 0.13], [3.04, 0.37, 8.41], [8.28, 7.41, 10.23], [5.13, 0.24, 4.29], [12.21, 7.5, 2.63], [8.78, 0.33, 5.24], [11.22, 9.86, 6.73], [11.98, 11.43, 10.97], [9.79, 9.96, 2.31], [7.25, 8.85, 3.04], [6.85, 11.36, 0.05], [10.76, 1.34, 7.62], [3.14, 12.28, 0.13], [8.77, 1.79, 3.23], [7.87, 4.2, 5.8], [9.07, 3.58, 10.45], [1.4, 6.7, 6.96], [1.35, 4.32, 3.19], [4.55, 9.14, 10.35], [1.97, 3.79, 11.62], [0.65, 0.18, 3.31], [11.15, 6.14, 7.93], [10.46, 4.81, 1.16], [3.67, 5.75, 8.33], [6.86, 9.4, 6.95], [11.64, 1.08, 0.29]], "Ti": [[11.44, 5.22, 3.67], [0.02, 4.51, 6.14], [4.24, 10.29, 8.01], [6.71, 6.46, 2.07], [11.69, 3.47, 11.56], [6.13, 7.34, 11.51], [4.12, 2.42, 3.5], [5.47, 1.81, 8.87], [9.86, 5.59, 5.77], [1.66, 6.83, 4.22], [2.66, 8.02, 8.9], [12.28, 8.36, 8.7], [10.88, 3.7, 8.63], [10.07, 2.75, 5.48], [6.76, 2.15, 4.81], [10.51, 12.33, 2.78], [5.25, 0.59, 1.44], [4.14, 1.86, 6.31], [8.19, 5.36, 12.33]], "Zr": [[8.62, 4.45, 3.18], [1.57, 2.19, 4.73], [0.76, 11.3, 1.0], [5.9, 7.33, 8.6], [4.03, 7.73, 6.3], [9.28, 2.31, 0.62], [9.58, 11.51, 12.4], [9.23, 8.14, 7.75], [4.34, 2.56, 11.9], [9.56, 7.23, 2.61], [11.53, 8.91, 0.28], [10.28, 1.08, 10.19], [4.85, 9.79, 0.74], [11.62, 12.37, 5.56], [8.24, 8.78, 0.31], [9.31, 11.4, 7.81], [2.59, 11.86, 5.71], [4.51, 7.13, 3.68], [1.8, 2.0, 1.42], [3.47, 6.17, 11.11], [8.12, 2.28, 7.78], [7.17, 9.97, 9.93], [10.2, 9.59, 10.13], [3.03, 4.67, 5.65], [0.9, 2.16, 7.69], [4.85, 11.99, 10.53], [10.71, 6.26, 10.68], [3.14, 11.64, 2.79], [2.0, 10.19, 10.75], [6.42, 12.12, 6.67], [2.07, 8.35, 1.4], [1.38, 1.12, 10.77], [6.48, 3.12, 1.84], [7.26, 7.0, 5.28], [7.46, 11.72, 2.77], [11.47, 2.62, 2.76], [1.5, 9.38, 6.55], [6.11, 4.48, 9.98], [0.32, 11.56, 8.34], [7.12, 1.61, 11.42], [3.57, 4.79, 1.92], [5.56, 4.41, 7.0], [5.39, 9.98, 4.69], [3.3, 3.17, 8.98], [8.37, 5.32, 8.33], [9.02, 9.98, 4.99], [11.48, 7.53, 5.45], [0.01, 9.92, 3.74], [0.63, 5.63, 0.82], [0.99, 5.22, 9.37]]}}, "density": {"method": "The volume that VASP's r²SCAN gave after the learned potential's quench.", "known_error": "Against 31 measured amorphous metals it was 3% high on average, and its root-mean-square error in a change was 9%.", "g_per_cm3": 5.53}, "resistivity": {"method": "Calculated by the Kubo–Greenwood formula, in r²SCAN without spin, by our plane-wave PAW DFT code, at 500 eV on a shifted 3×3×3 mesh. The formula's delta function is broadened to a half-width of 0.1 eV at 1/e of its height. The conductivity is averaged over the axes. The structure is VASP's relaxed one, with no thermal motion, so the temperature enters only by the Fermi function. Spin–orbit coupling, localisation beyond the cell, and a real sample's impurities, voids and surfaces are left out.", "known_error": "It narrowly missed our bar on 93 measured amorphous metals with under 40% of Mn, Fe and Co. It was about 10% low on average, and the root-mean-square error of the logarithm was 26% (32% among films), against 53% for one constant. By a split made afterwards, the 71 that are based on transition metals give 21% against 28%, with 83% of clearly different pairs in the right order, where our bar is 85%. All ten that measure over 300 µΩ cm came out at 0.4 to 0.7 of that. Only one of the 93 held nitrogen, and none was a boride or phosphide of an early transition metal.", "at_300_k_microohm_cm": 209.0, "at_other_broadenings_microohm_cm": {"0.05 eV": 215.0, "0.2 eV": 200.0, "0.4 eV": 191.0}, "notes_on_the_results": {"cautions": ["The ten checked alloys that were calculated at over 200 µΩ cm came out at 0.5 to 1.4 of their measured values, and mostly too low."]}}, "density_of_states": {"method": "Our sums over the same levels, in r²SCAN without spin, by our plane-wave PAW DFT code, each broadened by exp(−x²/s²) with s = 0.15 eV, and counting both spins.", "known_error": "It wasn't checked against measurements. A measured Sommerfeld coefficient is larger than the bare one, by the electrons' coupling to vibrations and spins.", "at_the_fermi_level_per_ev_and_atom": 0.81}, "run_times": ["r²SCAN ground state and Kubo–Greenwood sums in our DFT code (100 atoms): 220 s on 16 vCPUs (AMD EPYC)."]}